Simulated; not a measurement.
{"formula": "Ca3ZnCoO6", "space_group": "C2/c", "property": "vacancy", "of": {"defect": "Co vacancy", "charge": 0}, "method": {"name": "r²SCAN+U (U = 2.3 eV on Co) supercell, relaxed in a fixed cell", "program": "dft", "known_error": ""}, "notes": ["Only the neutral defect was calculated, though in a crystal with a gap a charged one may cost less.", "The remaining notes are on the crystal's structure and ground state.", "The crystal's structure is within 0.1 Å of space group R-3c.", "In our tests on oxides, the gap in r²SCAN with a U missed measured ones by 0.5 eV on average, and was about as often too wide as too narrow.", "r²SCAN+U can choose the wrong magnetic order, or give one to a crystal that really has none.", "With a U, an order of the d orbitals can distort a crystal far more than it really does."], "structure": {"cell": {"a": 8.734, "b": 9.015, "c": 6.344, "beta": 92.37}, "sites": [["Ca", "4e", 0, 0.1152, 0.25], ["Ca", "8f", 0.1832, 0.4322, 0.3848], ["Zn", "4e", 0, 0.7474, 0.25], ["Co", "4c", 0.25, 0.25, 0], ["O", "8f", 0.0677, 0.3517, 0.0486], ["O", "8f", 0.1301, 0.0852, 0.9197], ["O", "8f", 0.2294, 0.3152, 0.7141]], "relaxed_in": "r²SCAN+U (U = 2.3 eV on Co)", "starting_structure": "a guess, made by putting other elements into another crystal's structure, and relaxing or resizing it with learned potentials"}, "values": {"formation_energy_with_its_atom_put_in_its_element_eV": null, "element_as": null, "change_of_net_moment_muB": null}, "ground_state": {"method": "r²SCAN+U", "program": "dft", "energy_above_hull_meV_per_atom": 3, "magnetic_order": "antiferromagnetic"}, "notes_on_the_results": {"notes": ["Its energy isn't settled. It changes how the orbitals are filled over 5.2 Å away, so the supercell has left the crystal's state. In a supercell of 88 atoms that repeats every 10.6 Å, the calculation gave 6.97 eV for the vacancy, against Co's fitted energy. The vacancy is set against the supercell relaxed without it, which lies 0.03 eV above the undistorted crystal. The cell's net moment changed by 3.00 μB. A lone vacancy's energy in this crystal may be very different, so nothing here counts as a value. A learned potential (PET-OMat) gave DFT its first guess. Two further starting structures for DFT had a new bond between two of the vacancy's anions. Those gave no clearly lower form.", "The remaining notes are on the crystal's structure and ground state.", "The crystal's relaxation began in space group R-3c with 22 atoms in the primitive cell, and didn't keep that symmetry."]}, "run_times": {"this_property": ["The learned potential PET-OMat, relaxations of a supercell with a vacancy (87 atoms, 1 defect position): 73 s on 16 vCPUs (AMD EPYC).", "r²SCAN+U relaxation in a fixed cell, 9 runs (6 k-points, spin-polarised): from 76 s (87 atoms, 6 steps) to 9.6 min (87 atoms, 21 steps) on 16 vCPUs (AMD EPYC), summing to 44 min.", "r²SCAN+U single point (22 atoms, 24 k-points, spin-polarised): 32 s on 4 vCPUs (Intel Xeon).", "r²SCAN+U single point, 5 runs (spin-polarised): from 22 s (22 atoms, 108 k-points) to 4.1 min (88 atoms, 3×3×3 k-mesh) on 16 vCPUs, summing to 12 min.", "Together these used 15 vCPU-hours.", "Its runs, timed or not, include those on the perfect crystal, but not any shared ones behind its element's energy."]}}